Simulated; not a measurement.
{"formula": "LaAlMoO6", "space_group": "P312", "property": "refractive index and optical absorption", "method": {"name": "r²SCAN by independent particles, moved to HSE06's gap, without excitons, local fields, phonons or spin–orbit coupling", "program": "dft", "known_error": "In our tests on 54 crystals with direct gaps over 1.2 eV, it missed the refractive index measured below the gap by 3% on average, while Abbe numbers were about a quarter too high, and absorption near the edge was often only half the measured."}, "notes": ["r²SCAN misplaces the f levels of La, so the transitions from or to them are unreliable.", "The onsets share the error of HSE06's gap. In our tests on 25 oxides of early transition metals to which it gave 2 to 4 eV, HSE06 missed the measured gap, mostly an edge of absorption, by 0.4 eV on average, and was usually too wide.", "The remaining notes are on the crystal's structure and ground state.", "The gap in r²SCAN is typically 20 to 30% too narrow, by our tests."], "structure": {"cell": {"a": 5.056, "c": 5.174}, "sites": [["La", "1a", 0, 0, 0], ["Al", "1d", "1/3", "2/3", 0.5], ["Mo", "1f", "2/3", "1/3", 0.5], ["O", "6l", 0.0021, 0.3815, 0.7061]], "relaxed_in": "r²SCAN", "starting_structure": "a calculated one from the Alexandria database"}, "values": {"refractive_index_at_long_wavelengths": 2.15, "electronic_permittivity": 4.61, "refractive_index_at_589_nm": 2.23, "refractive_index_at_589_nm_by_polarisation": {"across c": 2.24, "along c": 2.22}, "birefringence_at_long_wavelengths": 0.019, "birefringence_at_589_nm": 0.016, "abbe_number": 19, "onset_of_direct_absorption_at_1_per_μm_eV": 4.06, "onset_above_band_gap_eV": 0.4, "onset_of_direct_absorption_at_10_per_μm_eV": 4.27, "direct_absorption_at_589_nm_per_μm": 0, "efficiency_of_an_ideal_solar_cell_0.5_μm_thick_by_direct_absorption_percent": 0.0}, "ground_state": {"method": "r²SCAN", "program": "dft", "energy_above_hull_meV_per_atom": 69, "magnetic_order": "none"}, "notes_on_the_results": {"notes": ["Every transition is moved up by 1.02 eV, which makes the least direct gap 3.66 eV, as in HSE06. That is also its band gap.", "The transition across r²SCAN's least direct gap, at Γ, is forbidden or nearly so: its Kane energy 2|p|²/m is under 0.01 eV. The first transition at that point whose mean Kane energy is 1 eV or more lies 1.16 eV higher.", "Direct absorption that is under 1 per μm, but can still matter in a thick piece, begins at the least direct gap of 3.66 eV.", "Some polarisation reaches 1 per μm at 4.01 eV, and at 4.13 eV all of them do, a spread of 0.12 eV. By axis, it is first reached at 4.13 eV across c and 4.01 eV along c.", "Up to 11 eV, the mean ε₂, smoothed, has peaks of 8.1 at 4.9 eV, 2.8 at 7.4 eV, 3.7 at 8.4 eV and 5.7 at 9.8 eV."]}, "run_times": {"this_property": ["HSE06 single point with band energies (9 atoms, 96 k-points, bands at 1 k-point): 22 s on 16 vCPUs (AMD EPYC).", "r²SCAN single point with independent-particle optics, 2 runs (9 atoms, 150 k-points): 12 s (1 k-point for the optics, 32 empty bands) and 11 min (43 empty bands) on 4 vCPUs.", "Together these used 52 vCPU-minutes."]}}